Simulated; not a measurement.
{"formula": "C4H18Ca2Cl4O8", "space_group": "P2_1/c", "property": "Bader charges", "method": {"name": "r²SCAN+rVV10, with Bader's analysis of the density", "program": "our DFT code", "known_error": "In our tests on over 100 crystals, our DFT code's and VASP's mean charges of an element differed by 0.01 e in the median, and by about 0.3 e at most, in perchlorates, where our DFT code's match a calculation with all the electrons."}, "notes": ["Sites are numbered by element in the order of the structure's list, and are given only where an element's atoms differ by 0.05 e or more.", "A Bader charge is not an oxidation state: in a salt it's usually smaller, and in an alloy it also counts how the atoms share the space.", "Our own script averages the atoms' charges, and gives any maximum of the density on a bond between two like atoms of a non-metal or metalloid to those atoms.", "The remaining notes are on the crystal's structure and ground state.", "The gap in r²SCAN+rVV10 is typically 20 to 30% too narrow, by our tests."], "values": {"mean_charges_e": {"Ca": 1.65, "H": 0.42, "C": 0.49, "O": -1.22, "Cl": -0.77}, "charges_of_unlike_sites_e": {"H1": 0.06, "H2": 0.61, "H3": 0.61, "H4": 0.61, "H5": 0.61, "H6": 0.04, "H7": 0.61, "H8": 0.05, "H9": 0.61, "O1": -1.2, "O2": -1.25, "O3": -1.2, "O4": -1.25}, "mean_basin_volumes_Å3": {"Ca": 12.4, "H": 3.5, "C": 6.8, "O": 16.6, "Cl": 32.4}}, "structure": {"cell": {"a": 6.101, "b": 5.909, "c": 20.962, "beta": 93.91}, "sites": [["Ca", "4e", 0.0571, 0.168, 0.35], ["H", "4e", 0.0813, 0.2237, 0.0298], ["H", "4e", 0.1938, 0.6176, 0.4139], ["H", "4e", 0.1953, 0.2641, 0.6915], ["H", "4e", 0.2847, 0.5562, 0.2928], ["H", "4e", 0.3329, 0.5997, 0.0678], ["H", "4e", 0.3528, 0.0076, 0.0914], ["H", "4e", 0.3486, 0.1324, 0.6481], ["H", "4e", 0.3685, 0.5907, 0.5117], ["H", "4e", 0.4693, 0.1209, 0.7945], ["C", "4e", 0.0519, 0.0411, 0.0323], ["C", "4e", 0.2637, 0.58, 0.5517], ["O", "4e", 0.0925, 0.4911, 0.4185], ["O", "4e", 0.2031, 0.1311, 0.6645], ["O", "4e", 0.2047, 0.6969, 0.071], ["O", "4e", 0.331, 0.0859, 0.8129], ["Cl", "4e", 0.2034, 0.6014, 0.7436], ["Cl", "4e", 0.3709, 0.5782, 0.9162]], "relaxed_in": "r²SCAN+rVV10", "starting_structure": "a measured one from the Crystallography Open Database"}, "ground_state": {"method": "r²SCAN+rVV10", "program": "our DFT code", "energy_above_hull_meV_per_atom": 89, "magnetic_order": "none"}, "run_times": {"this_property": ["Our DFT code, r²SCAN+rVV10 single point with Bader charges (72 atoms, 60 k-points): 36 s on 16 vCPUs (AMD EPYC)."]}}